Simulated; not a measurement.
{"formula": "GaRhF6", "space_group": "R-3", "property": "band gap", "method": {"name": "HSE06, without phonons or spin–orbit coupling, but for the values that name the coupling", "program": "dft"}, "notes": ["If this gap lies between the filled and the empty d levels of Rh, excitations within that shell can absorb light far below it.", "Coordinates of k are in the reciprocal axes of the conventional cell."], "structure": {"cell": {"a": 4.899, "c": 13.388}, "sites": [["Ga", "3a", 0, 0, 0], ["Rh", "3b", 0, 0, 0.5], ["F", "18f", 0.009, 0.3591, 0.7478]], "relaxed_in": "r²SCAN", "starting_structure": "a calculated one, made by putting other elements into a structure from the Materials Project or the Crystallography Open Database and relaxing it with the learned potential PET-OMat"}, "values": {"band_gap_eV": 4.09, "gap_type": "direct", "valence_top_at": "zone-boundary point k = (0, 0.5, 1)", "conduction_bottom_at": "zone-boundary point k = (0, 0.5, 1)", "least_direct_gap_eV": 4.09, "band_gap_with_spin_orbit_eV": 4.06}, "ground_state": {"method": "r²SCAN", "program": "dft", "energy_above_hull_meV_per_atom": 25, "band_gap_eV": 2.25, "magnetic_order": "none"}, "notes_on_the_results": {"notes": ["The gap with spin–orbit coupling is HSE06's, less the 0.03 eV that the coupling takes from the gap in r²SCAN on this structure."], "on_the_method": {"known_error": "In our tests on 13 compounds of Ru, Rh or Os without moments, to which it gave under 2.3 eV, HSE06's gap was always wider than the measured one, by 0.35 eV on average."}}, "run_times": {"this_property": ["HSE06 single point with band energies (8 atoms, 100 k-points, bands at 2 k-points): 12 s on 16 vCPUs (AMD EPYC).", "r²SCAN+SOC single point with band energies (8 atoms, 100 k-points, with a search for the band edges over many further k-points): 6 s on 16 vCPUs (AMD EPYC).", "Together these used 4.8 vCPU-minutes.", "Of these, the runs added for a study of the band edges with spin–orbit coupling (methods run: r²SCAN+SOC) used 96 vCPU-seconds.", "A calculation may also rest on runs that weren't added for it."]}}